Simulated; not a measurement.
{"formula": "SbSeI", "space_group": "Pnma", "property": "relaxed structure and ground state", "method": {"name": "PBEsol", "program": "VASP 6.6.1", "in_general": "The crystal is relaxed with density functional theory in VASP, a plane-wave PAW code, using PBEsol, a GGA functional, with spin. DFT starts from a learned potential's guess (PET-MAD or PET-OMat) where that lies near the starting structure, and from the starting structure too where the guess goes far. A few collinear magnetic orders are tried wherever a moment survives, and the relaxation keeps the starting symmetry unless such an order lowers it. All this is at 0 K, for perfectly ordered crystals, without zero-point energy, spin–orbit coupling, a Hubbard U or long-range dispersion forces. VASP gives the energies, forces and stresses, and our own optimiser moves the atoms and the cell, with the stress corrected for the finite cutoff.", "caveats": ["Spin–orbit coupling, which is left out, may narrow this gap. In our tests on 207 iodides, pooled over methods from PBE and r²SCAN to hybrids and G₀W₀, it took 0.2 eV off the gap in the median, and up to 0.5."]}, "structure": {"cell": {"a": 8.6, "b": 4.096, "c": 10.515}, "sites": [["Sb", "4c", 0.1197, 0.25, 0.1291], ["Se", "4c", 0.3301, 0.25, 0.454], ["I", "4c", 0.0225, 0.25, 0.6769]], "relaxed_in": "PBEsol", "starting_structure": "a measured one from the Crystallography Open Database", "before_relaxation": {"space_group": "Pnma", "cell": {"a": 8.698, "b": 4.127, "c": 10.412}, "sites": [["Sb", "4c", 0.1183, 0.25, 0.1285], ["Se", "4c", 0.3346, 0.25, 0.4518], ["I", "4c", 0.0156, 0.25, 0.6735]]}}, "values": {"volume_Å3_per_atom": 30.87, "density_g_per_cm3": 5.88, "formation_energy_eV_per_atom": -0.315, "band_gap_eV": 1.26, "least_direct_gap_eV": 1.3, "magnetic_order": "none"}, "measured": ["Measured at an unlisted temperature: a = 8.698 Å, b = 4.127 Å and c = 10.412 Å (Ibanez et al., Journal of Solid State Chemistry, 1983; COD 1008204). The relaxed volume is 0.9% smaller. In the measured cell, the relaxed fractional coordinates put every atom within 0.07 Å of its measured place."], "notes_on_the_results": {"notes": ["Relaxed SbSeI: space group Pnma, 12 atoms in the primitive cell, 30.87 Å³ per atom, 5.88 g/cm³", "Neighbours: Sb has 3 Se (1 at 2.64 and 2 at 2.79 Å) and 4 I (2 at 3.14 and 2 at 3.73 Å). Se has 3 Sb (1 at 2.64 and 2 at 2.79 Å). I has 4 Sb (2 at 3.14 and 2 at 3.73 Å, the nearest two 81° apart). The shortest Sb–Sb distance is 3.98 Å.", "The strongest bonds, judged by their lengths, form chains, and the shortest contact between those is Se–I at 3.53 Å.", "Formation energy: −0.315 eV per atom, from rhombohedral Sb (space group R-3m), trigonal Se (space group P3_121) and solid I₂ (space group Cmce).", "Magnetism: no moments survive from a start with parallel spins.", "Band gap (PBEsol): 1.26 eV, indirect, from a point near k = (0.33, 0, 0) to a point near k = (0.35, 0, 0.41). At their nearest, the two edges' k-points lie 0.25 Å⁻¹ apart. The least direct gap is 1.30 eV, at a point near k = (0.26, 0, 0.34). Spin–orbit coupling, which is left out, may narrow this gap. In our tests on 207 iodides, pooled over methods from PBE and r²SCAN to hybrids and G₀W₀, it took 0.2 eV off the gap in the median, and up to 0.5. Here k is in the reciprocal axes of the conventional cell."]}, "run_times": {"this_calculation": ["VASP, PBEsol single point (12 atoms, 12 k-points, spin-polarised, light settings): 91 s on 16 vCPUs (AMD EPYC).", "The learned potential PET-OMat, finite-difference Hessian to precondition DFT's relaxation, 2 runs (12 atoms): 11 to 12 s each on 4 vCPUs (Intel Xeon).", "VASP, PBEsol relaxation, 2 runs (12 atoms): 4.4 min (60 k-points, 5 steps) and 4.5 min (12 k-points, 7 steps) on 16 vCPUs (AMD EPYC).", "VASP, PBEsol single point with band energies (12 atoms, 36 k-points, bands at 174 k-points): 8.7 min on 16 vCPUs (AMD EPYC).", "Together these used 5.1 vCPU-hours."]}}